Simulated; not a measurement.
{"material": "Ru(0001) on LiF(110) (rock salt structure)", "family": "metal films on oxides and halides", "design": {"metal": "Ru(0001)", "substrate": "LiF(110)"}, "interface": "Ru(0001) on LiF(110) (rock salt structure)", "metal_structure": "hcp", "model": "A clean film on a clean face, at 0 K. It is strained to a common cell with at least six of its atoms to a layer, and never to a smaller one or a multiple of that, even where the two lattices match, so it usually meets the face at many different sites. The work of adhesion is the work to part them, or twice the metal's surface energy if that is less. The contact angle follows from it by the Young–Dupré equation.", "method": "r²SCAN+rVV10 with PAW at 450 eV, in the DFT code. The learned potential PET-MAD searched for the face's reconstruction and the film's placing, and DFT relaxed the lowest that it found, with the ceramic's lower half held and the film's outer layers rigid. There is no dipole correction. Each material's crystal and surface energy, and an insulator's band edges, were calculated once beforehand, and aren't among this design's timed runs.", "check_against_measurements": {"summary": "The work of adhesion was compared with published wetting, mostly read at second hand (Harding 1970, Ogino 1973, Li 1992, Gladkikh 2015, and others). Nearly all is of liquid drops, whose works were divided by 0.78, the median ratio of the liquids' measured tensions to the calculated surface energies. On 46 pairs, changes were 0.73 J/m² off, against 0.84 for predicting none, but changes of substrate alone were no better than predicting none, and Fe, Co and Ni on silica came out about 1 J/m² too low. So the least change is supported only for a change of metal. A single contact angle, fitted to all pairs, does better, at 0.60. Pairs that reacted in the laboratory were left out, though some are allowed here, such as Ti on MgO. The angle was not scored, and the height and the barrier are unchecked. Three pairs that were found later, on Y₂O₃ and BaTiO₃, were missed by 0.4 to 0.6 J/m², and leave those figures nearly as they are. Only 16 of the listed crystals were compared, so the rest are unchecked, as are films of Sb, Bi and compounds.", "properties": {"work of adhesion": {"bar": "missed, with an error in a change of 0.73 J/m² where at most 0.45 was allowed, and 73% of signs right where 80% were needed", "least_change_taken_as_resolved": "0.8 J/m²"}}, "failed": {"a work of adhesion's change between two substrates": "an error in a change of 0.68 J/m², against a bar of 0.45 and 0.60 for predicting no change"}}, "work_of_adhesion_J_per_m2": 0.61, "work_to_part_J_per_m2": 0.61, "work_to_part_before_sides_relax_J_per_m2": 0.7, "work_to_part_by_PET_MAD_J_per_m2": 0.38, "given_back_as_sides_relax_J_per_m2": {"film": 0.04, "ceramic": 0.04}, "contact_angle_degrees": 144, "metal_surface_energy_J_per_m2": 3.24, "ceramic_surface_energy_mean_of_both_faces_J_per_m2": 1.05, "first_layer_above_highest_ceramic_atom_angstrom": 2.48, "first_layer_to_nearest_ceramic_atom": {"Ru–F": {"least_angstrom": 2.4, "mean_angstrom": 2.93, "film_atoms": 11, "film_atoms_near_the_least": 3, "near_means_within_angstrom": 0.35}, "Ru–Li": {"least_angstrom": 2.78, "mean_angstrom": 3.01, "film_atoms": 11, "film_atoms_near_the_least": 8, "near_means_within_angstrom": 0.35}}, "in_the_top_angstrom_of_a_cell_of_the_bare_face": "1 F and 1 Li", "area_angstrom2": 67.0, "film_principal_strains": [0.0158, -0.0474], "angle_as_laid_between_film_shortest_in_plane_bond_and_face_shortest_repeat_degrees": 15.8, "k_mesh": [4, 3, 1], "electron_barrier_with_HSE06_edges_eV": 6.16, "ceramic_HSE06_gap_on_its_mesh_eV": 11.8, "barrier_range_over_the_middle_atoms_eV": 0.26, "barrier_definition": "The bulk's HSE06 conduction edge, lined up on the electrostatic potential at the slab's middle atoms, less the slab's r²SCAN+rVV10 Fermi level. The range is the span of those atoms' line-ups. That span is between single sites of a thin, relaxed slab, and isn't the mean's error. In 173 test designs the innermost atoms alone moved the mean by at most about 0.25 eV.", "bulk_HSE06_and_r2SCAN_edges_seconds_on_16_CPUs": 9, "structure_relaxed_by_PET_MAD": {"cell_angstrom": [[5.619, 3.973, 0.0], [-5.619, 7.946, 0.0], [0.0, 0.0, 26.944]], "elements": ["F", "F", "F", "F", "F", "F", "Li", "Li", "Li", "Li", "Li", "Li", "F", "F", "F", "F", "F", "F", "Li", "Li", "Li", "Li", "Li", "Li", "F", "F", "F", "F", "F", "F", "Li", "Li", "Li", "Li", "Li", "Li", "F", "F", "F", "F", "F", "F", "Li", "Li", "Li", "Li", "Li", "Li", "F", "F", "F", "F", "F", "F", "Li", "Li", "Li", "Li", "Li", "Li", "F", "F", "F", "F", "F", "F", "Li", "Li", "Li", "Li", "Li", "Li", "Ru", "Ru", "Ru", "Ru", "Ru", "Ru", "Ru", "Ru", "Ru", "Ru", "Ru", "Ru", "Ru", "Ru", "Ru", "Ru", "Ru", "Ru", "Ru", "Ru", "Ru", "Ru", "Ru", "Ru", "Ru", "Ru", "Ru", "Ru", "Ru", "Ru", "Ru", "Ru", "Ru", "Ru", "Ru", "Ru", "Ru", "Ru", "Ru", "Ru", "Ru", "Ru", "Ru", "Ru"], "positions_angstrom": [[-2.813, 5.961, 5.5], [2.806, 1.988, 5.5], [-0.003, 1.988, 5.5], [-0.003, 5.961, 5.5], [-0.003, 9.934, 5.5], [2.806, 5.961, 5.5], [2.809, 7.94, 5.62], [-2.81, 7.94, 5.62], [-0.001, 11.913, 5.62], [-0.001, 3.967, 5.62], [-0.001, 7.94, 5.62], [2.809, 3.967, 5.62], [-1.407, 3.974, 6.854], [-1.407, 7.948, 6.854], [-4.217, 7.948, 6.854], [1.402, 3.974, 6.854], [1.402, 7.948, 6.854], [4.212, 3.974, 6.854], [-1.409, 5.958, 6.802], [-1.409, 9.931, 6.802], [1.401, 1.984, 6.802], [1.401, 5.958, 6.802], [1.401, 9.931, 6.802], [4.21, 5.958, 6.802], [-2.81, 5.96, 8.314], [2.81, 1.987, 8.314], [-0.0, 1.987, 8.314], [0.0, 5.96, 8.314], [0.0, 9.933, 8.314], [2.81, 5.96, 8.314], [-2.81, 3.973, 8.314], [-2.81, 7.946, 8.314], [0.0, 0.0, 8.314], [-0.0, 3.973, 8.314], [-0.0, 7.946, 8.314], [2.81, 3.973, 8.314], [-1.401, 3.979, 9.76], [-1.411, 7.939, 9.71], [-4.219, 7.946, 9.711], [1.406, 3.986, 9.747], [1.406, 7.941, 9.754], [4.214, 3.98, 9.716], [-1.403, 5.958, 9.655], [-1.409, 9.928, 9.656], [1.407, 1.992, 9.664], [1.405, 5.963, 9.659], [-4.217, 5.954, 9.66], [-1.403, 1.995, 9.661], [-2.832, 5.928, 11.18], [2.796, 1.998, 11.167], [0.016, 2.027, 11.19], [-0.001, 5.966, 11.167], [-0.006, 9.902, 11.164], [2.831, 5.99, 11.177], [2.822, 7.948, 11.206], [-2.815, 7.937, 11.154], [5.601, 3.962, 11.143], [0.024, 3.995, 11.223], [-0.014, 7.938, 11.177], [2.799, 3.98, 11.185], [-1.379, 4.027, 12.655], [-1.404, 7.921, 12.449], [-4.248, 7.932, 12.433], [1.394, 4.09, 12.601], [1.468, 7.882, 12.641], [4.195, 3.969, 12.456], [-1.428, 5.989, 12.412], [-1.414, 9.935, 12.419], [1.43, 1.893, 12.428], [1.409, 5.988, 12.414], [1.368, 9.983, 12.423], [4.242, 5.904, 12.406], [-0.327, 9.265, 15.087], [0.196, 11.778, 15.048], [-1.859, 13.571, 15.094], [-3.94, 15.43, 14.955], [2.754, 12.506, 15.072], [0.673, 14.298, 15.097], [-1.354, 16.111, 14.946], [2.228, 10.003, 15.103], [3.25, 15.031, 15.059], [1.227, 16.793, 14.997], [-0.864, 18.685, 15.059], [1.175, 8.872, 17.149], [1.667, 11.423, 17.154], [-0.357, 13.217, 17.161], [-2.417, 15.046, 17.084], [4.223, 12.141, 17.169], [2.205, 13.944, 17.141], [0.126, 15.768, 17.124], [-1.872, 17.541, 17.123], [-0.871, 10.699, 17.138], [-2.934, 12.504, 17.158], [0.681, 18.272, 17.074], [-0.338, 9.26, 19.316], [0.173, 11.789, 19.316], [-1.87, 13.595, 19.316], [-3.914, 15.401, 19.316], [2.727, 12.511, 19.316], [0.684, 14.317, 19.316], [-1.36, 16.123, 19.316], [2.216, 9.983, 19.316], [3.238, 15.04, 19.316], [1.194, 16.846, 19.316], [-0.849, 18.652, 19.316], [1.194, 8.899, 21.444], [1.705, 11.428, 21.444], [-0.338, 13.234, 21.444], [-2.381, 15.04, 21.444], [4.259, 12.15, 21.444], [2.216, 13.956, 21.444], [0.173, 15.762, 21.444], [-1.87, 17.568, 21.444], [-0.849, 10.705, 21.444], [-2.892, 12.511, 21.444], [0.684, 18.29, 21.444]]}, "structure_relaxed_by_DFT": {"cell_angstrom": [[5.619, 3.973, 0.0], [-5.619, 7.946, 0.0], [0.0, 0.0, 26.944]], "elements": ["F", "F", "F", "F", "F", "F", "Li", "Li", "Li", "Li", "Li", "Li", "F", "F", "F", "F", "F", "F", "Li", "Li", "Li", "Li", "Li", "Li", "F", "F", "F", "F", "F", "F", "Li", "Li", "Li", "Li", "Li", "Li", "F", "F", "F", "F", "F", "F", "Li", "Li", "Li", "Li", "Li", "Li", "F", "F", "F", "F", "F", "F", "Li", "Li", "Li", "Li", "Li", "Li", "F", "F", "F", "F", "F", "F", "Li", "Li", "Li", "Li", "Li", "Li", "Ru", "Ru", "Ru", "Ru", "Ru", "Ru", "Ru", "Ru", "Ru", "Ru", "Ru", "Ru", "Ru", "Ru", "Ru", "Ru", "Ru", "Ru", "Ru", "Ru", "Ru", "Ru", "Ru", "Ru", "Ru", "Ru", "Ru", "Ru", "Ru", "Ru", "Ru", "Ru", "Ru", "Ru", "Ru", "Ru", "Ru", "Ru", "Ru", "Ru", "Ru", "Ru", "Ru", "Ru"], "positions_angstrom": [[-2.813, 5.961, 5.5], [2.806, 1.988, 5.5], [-0.003, 1.988, 5.5], [-0.003, 5.961, 5.5], [-0.003, 9.934, 5.5], [2.806, 5.961, 5.5], [2.809, 7.94, 5.62], [-2.81, 7.94, 5.62], [-0.001, 11.913, 5.62], [-0.001, 3.967, 5.62], [-0.001, 7.94, 5.62], [2.809, 3.967, 5.62], [-1.407, 3.974, 6.854], [-1.407, 7.948, 6.854], [-4.217, 7.948, 6.854], [1.402, 3.974, 6.854], [1.402, 7.948, 6.854], [4.212, 3.974, 6.854], [-1.409, 5.958, 6.802], [-1.409, 9.931, 6.802], [1.401, 1.984, 6.802], [1.401, 5.958, 6.802], [1.401, 9.931, 6.802], [4.21, 5.958, 6.802], [-2.81, 5.96, 8.314], [2.81, 1.987, 8.314], [0.0, 1.987, 8.314], [0.0, 5.96, 8.314], [0.0, 9.933, 8.314], [2.81, 5.96, 8.314], [-2.81, 3.973, 8.314], [-2.81, 7.946, 8.314], [0.0, 0.0, 8.314], [0.0, 3.973, 8.314], [0.0, 7.946, 8.314], [2.81, 3.973, 8.314], [-1.398, 3.975, 9.719], [-1.41, 7.944, 9.676], [-4.217, 7.947, 9.675], [1.41, 3.982, 9.717], [1.407, 7.942, 9.709], [4.217, 3.978, 9.683], [-1.402, 5.958, 9.667], [-1.406, 9.931, 9.664], [1.406, 1.993, 9.673], [1.406, 5.962, 9.668], [-4.214, 5.954, 9.665], [-1.404, 1.994, 9.668], [-2.816, 5.934, 11.12], [2.796, 1.996, 11.124], [0.016, 2.018, 11.147], [0.001, 5.968, 11.114], [0.003, 9.907, 11.112], [2.836, 5.984, 11.123], [2.827, 7.95, 11.188], [-2.803, 7.93, 11.128], [5.603, 3.957, 11.127], [0.014, 3.996, 11.21], [0.008, 7.941, 11.158], [2.799, 3.985, 11.174], [-1.387, 4.021, 12.574], [-1.395, 7.929, 12.412], [-4.227, 7.922, 12.384], [1.389, 4.122, 12.571], [1.448, 7.899, 12.547], [4.2, 3.951, 12.417], [-1.422, 5.983, 12.38], [-1.408, 9.926, 12.384], [1.429, 1.857, 12.396], [1.417, 6.009, 12.375], [1.382, 9.962, 12.391], [4.245, 5.93, 12.389], [-0.325, 9.253, 15.088], [0.19, 11.772, 15.048], [-1.859, 13.576, 15.106], [-3.93, 15.415, 14.991], [2.739, 12.501, 15.054], [0.665, 14.295, 15.1], [-1.361, 16.104, 14.967], [2.221, 9.984, 15.11], [3.249, 15.024, 15.058], [1.221, 16.8, 15.01], [-0.869, 18.664, 15.075], [1.163, 8.883, 17.158], [1.674, 11.41, 17.13], [-0.371, 13.224, 17.152], [-2.416, 15.028, 17.099], [4.227, 12.135, 17.153], [2.191, 13.943, 17.126], [0.137, 15.756, 17.121], [-1.891, 17.548, 17.132], [-0.877, 10.684, 17.117], [-2.933, 12.503, 17.148], [0.665, 18.267, 17.086], [-0.341, 9.261, 19.28], [0.17, 11.789, 19.28], [-1.874, 13.595, 19.28], [-3.917, 15.401, 19.28], [2.724, 12.512, 19.28], [0.68, 14.318, 19.28], [-1.363, 16.124, 19.28], [2.213, 9.983, 19.28], [3.235, 15.04, 19.28], [1.191, 16.846, 19.28], [-0.852, 18.652, 19.28], [1.191, 8.9, 21.408], [1.702, 11.428, 21.408], [-0.341, 13.234, 21.408], [-2.384, 15.04, 21.408], [4.256, 12.15, 21.408], [2.213, 13.956, 21.408], [0.17, 15.762, 21.408], [-1.874, 17.568, 21.408], [-0.852, 10.706, 21.408], [-2.895, 12.512, 21.408], [0.68, 18.291, 21.408]]}, "run_times": ["search of a film's placings with PET-MAD (116 atoms): 93 s on 16 vCPUs (AMD EPYC).", "r²SCAN+rVV10 relaxation of a slab, 5 runs (44 to 116 atoms): 43 to 246 s each on 16 vCPUs (AMD EPYC, Intel Xeon).", "r²SCAN+rVV10 levels of a slab (116 atoms): 77 s on 16 vCPUs (AMD EPYC)."]}